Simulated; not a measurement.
{"formula": "Pt5Zn2Si", "space_group": "Pbam", "property": "band gap", "method": {"name": "HSE06, without phonons or spin–orbit coupling", "program": "dft", "known_error": "In our tests HSE06 closed several narrow gaps, of up to 0.3 eV, and an optical one of 0.75 eV. A zero can also be false where the real crystal has a lower symmetry."}, "structure": {"cell": {"a": 5.477, "b": 10.496, "c": 3.997}, "sites": [["Pt", "2a", 0, 0, 0], ["Pt", "4g", 0.0811, 0.2709, 0], ["Pt", "4h", 0.1848, 0.5995, 0.5], ["Zn", "4h", 0.1541, 0.8538, 0.5], ["Si", "2c", 0, 0.5, 0]], "relaxed_in": "r²SCAN", "starting_structure": "a calculated one from the Alexandria database"}, "values": {"band_gap_eV": 0.0, "band_gap_with_spin_orbit_eV": null}, "ground_state": {"method": "r²SCAN", "program": "dft", "energy_above_hull_meV_per_atom": 15, "band_gap_eV": 0.0, "band_gap_with_spin_orbit_eV": 0.0, "magnetic_order": "none"}, "notes_on_the_results": {"notes": ["HSE06 with spin–orbit coupling wasn't run, since so plain a metal would have no gap with it either."]}, "run_times": {"this_property": ["HSE06 single point with band energies (16 atoms, 64 k-points, bands at 7 k-points): 42 s on 16 vCPUs (AMD EPYC)."]}}